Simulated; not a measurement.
{"formula": "HoNi2Ge2", "space_group": "I4/mmm", "property": "electric field gradients and quadrupole couplings", "method": {"name": "r²SCAN", "program": "our DFT code", "known_error": "In our tests on 74 crystals, 83 quadrupole couplings of various elements lay typically 10% from the measured ones, and within 25% four times in five, though small ones can be far off."}, "notes": ["The gradients are for atoms at rest. Vzz is the tensor's principal value of largest size. A coupling is the size of eQVzz/h, for the isotope's tabulated quadrupole moment Q (Stone, IAEA, INDC(NDS)-0833, 2021).", "The gradient at Ni is less sure than the known error says. In our repeats of gradients over 0.3 × 10²¹ V/m² that passed our other checks, our DFT code's and VASP's sizes differed by over a quarter at 17 of 48 sites of Ni and 12 of 44 of Ir, against 4% of all others.", "In our tests on five metals of lanthanides with 4f in the core, each relaxed in both codes, our DFT code's and VASP's gradients at atoms other than the lanthanide and Pt differed by up to a quarter, and small ones and their asymmetries by more.", "Any hyperfine field from the 4f moments of Ho is left out.", "The remaining notes are on the crystal's structure and ground state.", "Ho is calculated as trivalent, with its 4f electrons held in the core, so their moment and levels are left out. Its PAW file is pslibrary's, regenerated with an added f projector that was set by agreement with VASP."], "caution": "Some of these results are doubtful; see the notes after them.", "structure": {"cell": {"a": 4.025, "c": 9.697}, "sites": [["Ho", "2a", 0, 0, 0], ["Ni", "4d", 0, 0.5, 0.25], ["Ge", "4e", 0, 0, 0.3712]], "relaxed_in": "r²SCAN", "starting_structure": "a calculated one from the Materials Project"}, "values": {"sites": {"Ho": {"Vzz_1e21_V_per_m2": null}, "Ni": {"Vzz_1e21_V_per_m2": 0.66, "asymmetry": 0.0, "isotope": "61Ni", "quadrupole_coupling_size_MHz": 2.6, "highest_NQR_line_MHz": 1.3}, "Ge": {"Vzz_1e21_V_per_m2": 7.41, "asymmetry": 0.0, "Vzz_axis": "along c (towards a neighbouring Ge)", "isotope": "73Ge", "quadrupole_coupling_size_MHz": 35.1, "highest_NQR_line_MHz": 5.86}}}, "ground_state": {"method": "r²SCAN", "program": "our DFT code", "energy_above_hull_meV_per_atom": 0, "magnetic_order_without_4f_moments": "none"}, "notes_on_the_results": {"notes": ["In 10²¹ V/m², Vzz comes out as −2.56 (asymmetry 0.00) at Ho. That isn't given as a value, since the 4f electrons are frozen as a round shell, which leaves out their own gradient.", "By Löwdin's projections, Ge's p orbital along the axis of Vzz holds 0.95 electrons, and the two across it 1.13 each on average. These counts move charge from anions to cations, so they compare only between sites with like neighbours, and to about 0.03 electron. In our tests an imbalance of under 0.2 electron followed the gradient poorly.", "At Ni, a coarser mesh of k-points may change the gradient by up to a quarter, or by 0.04 × 10²¹ V/m² where it is small."]}, "run_times": {"this_property": ["Our DFT code, r²SCAN single point with electric field gradients, 2 runs (5 atoms): 35 s (4,800 k-points) and 38 s (3,087 k-points) on 4 vCPUs.", "Our DFT code, r²SCAN single point (5 atoms, 1,125 k-points): 16 s on 4 vCPUs (AMD EPYC).", "Together these used 5.9 vCPU-minutes."]}}